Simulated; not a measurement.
{"film": "amorphous Ga–Zn oxide (Ga:Zn = 2:1)", "defect": "an oxygen vacancy", "method": "Plane-wave PAW DFT in VASP 6.6.1, with the potentials In_d, Ga_d_GW, Zn, O and H, at 450 eV, in a periodic amorphous cell of about 72 metal atoms, made self-consistent at the one k-point (¼, ¼, ¼). Each run begins with a rough one in PBEsol, which in a charged cell gives a BRMIX warning, as it starts from neutral atoms. Every run is a single point at a structure that r²SCAN relaxed in our DFT code, in a cell that a learned potential had quenched. A defect's structure is a minimum from a search about one site. It needn't be the lowest there, nor its charge the stable one. The cell has one defect for about 100 O, and a uniform background cancels any charge. Its O are matched to the perfect film's by the least movement, which also names any vacant site, and a distance from the defect is from the nearest of that site and its H. r²SCAN and LAK are meta-GGAs, and HSE06 is a screened hybrid. A hyperfine coupling, as ESR or ENDOR sees it, is between the cell's one unpaired electron and a nucleus, with the atoms at rest, scalar relativity and no spin–orbit coupling. It has an isotropic (Fermi contact) part and a dipolar one, and its principal values include both. The core's polarisation is included for O, and left out for the metals. The nuclear g-factors are 5.586 for ¹H, −0.758 for ¹⁷O, 1.231 for ¹¹⁵In, 1.344 for ⁶⁹Ga and 0.350 for ⁶⁷Zn, from PySCF's table. An atom's spin is that within its own sphere, so the atoms' spins add up to less than one, and H's small sphere holds only about 37% of a neutral H atom's. The spread is the share of the atoms over which the spin lies, by the participation ratio of their spins' sizes. The pattern's standard deviation is that in field of all the ESR lines together, resolved splittings included, from the couplings of all the cell's In, Ga and H, taken as those isotopes, over all directions, at a g of 2 and in a much greater field. It isn't one line's width, and where one nucleus gives most of it, ESR may see separate lines. In, Ga and Zn count as bonded to O within 2.65, 2.35 and 2.5 Å, and to H within 2.45, 2.2 and 2.25, and H to O within 1.3.", "film's_making": "The film is modelled by 8 cubic, periodic and stoichiometric cells of 168 atoms, with no surface and no hydrogen of their own. A learned potential cooled each from a melt, at 10 K/ps from 1,900 to 700 K, at no pressure. r²SCAN relaxed the cells to zero pressure, though a cube keeps a shear stress of about 1 GPa, and aged them: it put a vacancy (neutral, and +2) or a proton at each O, or a hydride beside each metal atom, relaxed, undid that and relaxed again, and kept any form that was over 0.04 eV lower with no O–O or metal–metal bond. A wider search can still find lower ones. A sputtered or ALD film isn't made so, and its structure may differ.", "known_errors": "Such a form is almost never the stable one, and many sites have none. Of about 2,100, 99% lay over the mean of the two neighbouring charges in HSE06, and a neutral H atom by 1.7 to 3.2 eV. In eight small radicals in r²SCAN, each element's largest principal values were on average within 3% of those of PySCF with all electrons. In another, whose spin lies in a p orbital of O, r²SCAN's isotropic part there was 50% too large, and HSE06's 4%. At a Zn with spin in its d shell, the core's term that is left out can exceed the isotropic coupling. In six defects' cells in r²SCAN, four k-points moved the largest isotropic coupling by at most 3%, though in three the gap closed, so a larger cell, which wasn't tried, might not hold the electron so. LAK's and HSE06's values are at r²SCAN's structure, and would differ at their own. No second code has repeated a film.", "lab_check": "Against the largest principal values at ten nuclei, of interstitial Zn in ZnSe, H in CaF₂, muonium in MgO and the radicals ZnH, GaO and InO, HSE06's median miss was 5%, with eight within 30%, which passes our bars of 15% and three quarters. r²SCAN's was 5%, and LAK's 6%. But the only Ga and In among them, in GaO and InO, were 46 and 68% too small in HSE06, 30 and 44% in r²SCAN, and 10 and 12% in LAK. We found no measured coupling of a vacancy, or in a film.", "series": "Hyperfine couplings: oxygen vacancies in amorphous Ga–Zn oxide (Ga:Zn = 2:1)", "cell": {"name": "cell 5, site 118", "atoms_with_no_defect": "Ga48 Zn24 O96", "side_Å": 12.79, "film's_density_g/cm³": 5.08}, "charge": "+1", "metals_about_the_vacant_site_in_the_perfect_film": "Ga2Zn2", "atoms_within_4_Å_of_the_defect_or_described_below,_by_their_numbers_in_this_cell,_xyz_in_Å": "the vacant site: 0.00 0.00 0.00; Ga 33: -0.77 -0.21 1.63; Ga 29: -1.76 -0.41 -0.95; O 108: 1.14 0.97 -1.76; O 96: -2.30 0.44 0.74; Zn 54: 0.70 2.33 -0.53; Zn 53: 2.12 -0.55 -1.20; Zn 71: 0.80 -2.54 0.81; O 109: -0.88 -0.80 -2.57; O 118: 1.36 -2.29 -1.06; O 83: -0.93 -2.05 1.88; O 99: -0.13 0.93 2.83; O 156: 2.29 1.51 1.26; O 147: 1.84 -1.35 2.00; O 153: -2.36 -2.09 -0.43; Ga 1: 0.09 0.62 -3.24; Ga 19: 3.13 -0.10 1.51; O 106: 0.31 3.24 1.22; O 133: -1.11 3.26 -0.94; O 144: -3.12 0.69 -1.78; Ga 3: 1.25 2.34 2.61; O 146: 3.75 -0.39 -0.21; Ga 9: -4.08 0.98 0.85; Ga 36: 1.85 -3.82 -1.93", "about_this_form": ["The perfect film here is a lower form of the cell, to which the search for this defect led."], "electrons": "one more than O²⁻, OH⁻, H⁻ and H₂ need", "spin's_spread": {"r²SCAN": 0.057, "LAK": 0.057, "HSE06": 0.051}, "atom_with_the_most_spin_in_its_sphere": {"r²SCAN": "Ga 33", "LAK": "Ga 33", "HSE06": "Ga 33"}, "nuclei,_which_are_any_H_and_the_atoms_with_the_most_spin_or_contact_density": [{"nucleus": "⁶⁹Ga of atom 33", "neighbours": "O at 1.78, 1.87 and 1.89 Å; nearest metal Ga at 2.77 Å", "from_the_defect_Å": 1.82, "in_the_perfect_film": "O at 1.78, 1.87, 1.88 and 1.90 Å; nearest metal Ga at 2.75 Å", "moved_from_there_Å": 0.1, "spin_in_s,_p_and_d": {"r²SCAN": "0.058 0.065 0.014", "LAK": "0.057 0.064 0.014", "HSE06": "0.060 0.069 0.016"}, "isotropic_coupling_MHz": {"r²SCAN": 1121, "LAK": 1112, "HSE06": 1141}, "principal_values_MHz": {"r²SCAN": [1072, 1074, 1216], "LAK": [1059, 1062, 1215], "HSE06": [1090, 1091, 1240]}}, {"nucleus": "⁶⁹Ga of atom 29", "neighbours": "O at 1.86, 1.88, 1.93 and 1.97 Å; nearest metal Ga at 2.77 Å", "from_the_defect_Å": 2.04, "in_the_perfect_film": "O at 1.88, 1.90, 1.93, 1.96 and 2.07 Å; nearest metal Ga at 2.75 Å", "moved_from_there_Å": 0.15, "spin_in_s,_p_and_d": {"r²SCAN": "0.036 0.036 0.011", "LAK": "0.035 0.036 0.011", "HSE06": "0.036 0.038 0.013"}, "isotropic_coupling_MHz": {"r²SCAN": 699, "LAK": 691, "HSE06": 686}, "principal_values_MHz": {"r²SCAN": [671, 673, 753], "LAK": [661, 661, 751], "HSE06": [657, 659, 742]}}, {"nucleus": "¹⁷O of atom 96", "neighbours_(and_how_many_O_each_metal_has)": "Ga at 1.86 Å (4 O), Ga at 1.89 Å (3 O), Ga at 1.97 Å (4 O)", "from_the_defect_Å": 2.46, "in_the_perfect_film": "Ga at 1.80 Å (4 O), Ga at 1.87 Å (4 O), Ga at 2.07 Å (5 O)", "moved_from_there_Å": 0.17, "spin_in_s,_p_and_d": {"r²SCAN": "0.018 0.052 0.000", "LAK": "0.018 0.056 0.000", "HSE06": "0.019 0.052 0.000"}, "isotropic_coupling_MHz": {"r²SCAN": -172, "LAK": -170, "HSE06": -177}, "principal_values_MHz": {"r²SCAN": [-161, -162, -194], "LAK": [-159, -160, -191], "HSE06": [-165, -166, -200]}}, {"nucleus": "¹⁷O of atom 83", "neighbours_(and_how_many_O_each_metal_has)": "Ga at 1.87 Å (3 O), Ga at 1.95 Å (5 O), Zn at 2.10 Å (4 O), Ga at 2.20 Å (5 O)", "from_the_defect_Å": 2.94, "in_the_perfect_film": "Ga at 1.90 Å (4 O), Ga at 1.96 Å (5 O), Zn at 2.10 Å (4 O), Ga at 2.11 Å (5 O)", "moved_from_there_Å": 0.04, "spin_in_s,_p_and_d": {"r²SCAN": "0.006 0.050 0.000", "LAK": "0.006 0.051 0.000", "HSE06": "0.006 0.049 0.000"}, "isotropic_coupling_MHz": {"r²SCAN": -55.4, "LAK": -55.7, "HSE06": -56.1}, "principal_values_MHz": {"r²SCAN": [-45.2, -45.4, -75.7], "LAK": [-45.9, -46.2, -75.1], "HSE06": [-45.8, -45.9, -76.4]}}, {"nucleus": "⁶⁹Ga of atom 9", "neighbours": "O at 1.86, 1.86, 1.89 and 1.94 Å; nearest metal Ga at 3.09 Å", "from_the_defect_Å": 4.28, "in_the_perfect_film": "O at 1.80, 1.86, 1.90 and 1.94 Å; nearest metal Ga at 3.07 Å", "moved_from_there_Å": 0.05, "spin_in_s,_p_and_d": {"r²SCAN": "0.021 0.012 0.001", "LAK": "0.020 0.012 0.001", "HSE06": "0.020 0.013 0.001"}, "isotropic_coupling_MHz": {"r²SCAN": 429, "LAK": 397, "HSE06": 382}, "principal_values_MHz": {"r²SCAN": [421, 421, 445], "LAK": [388, 389, 414], "HSE06": [373, 374, 399]}}, {"nucleus": "⁶⁹Ga of atom 36", "neighbours": "O at 1.82, 1.84, 1.88 and 1.89 Å; nearest metal Zn at 3.06 Å", "from_the_defect_Å": 4.66, "in_the_perfect_film": "O at 1.80, 1.84, 1.88 and 1.88 Å; nearest metal Zn at 3.09 Å", "moved_from_there_Å": 0.04, "spin_in_s,_p_and_d": {"r²SCAN": "0.002 0.001 0.000", "LAK": "0.001 0.001 0.000", "HSE06": "0.001 0.001 0.000"}, "isotropic_coupling_MHz": {"r²SCAN": 30.9, "LAK": 28.4, "HSE06": 27.3}, "principal_values_MHz": {"r²SCAN": [30.1, 30.1, 32.6], "LAK": [27.5, 27.6, 30.2], "HSE06": [26.5, 26.6, 28.9]}}], "ESR_pattern's_standard_deviation_mT": {"whole": {"r²SCAN": 55.6, "LAK": 54.8, "HSE06": 55.4}, "without_the_nucleus_that_adds_most": {"r²SCAN": 32.9, "LAK": 32.0, "HSE06": 31.5}}, "run_times": ["r²SCAN single point with spin, and hyperfine couplings, in VASP (167 atoms): 2,083 s on 16 vCPUs (AMD EPYC).", "LAK single point with spin, and hyperfine couplings, in VASP (167 atoms): 2,733 s on 16 vCPUs (AMD EPYC).", "HSE06 single point with spin, and hyperfine couplings, in VASP (167 atoms): 3,994 s on 32 vCPUs (AMD EPYC)."]}